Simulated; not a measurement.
{"formula": "RbNp(SO4)2", "space_group": "P2_1/c", "property": "Mössbauer parameters", "of": {"nucleus": "237Np"}, "method": {"name": "r²SCAN", "program": "dft", "known_error": "In our tests its isomer shifts missed 6 measured ones by 6 mm/s on average, of a range of 92."}, "notes": ["The parameters are for atoms at rest. They are calculated with harder PAW data than usual. Velocities are for the γ ray of 59.54 keV. They are calculated without the U, on the structure and in the magnetic order that r²SCAN+U gave. The coupling is eQVzz, for the ground level's tabulated quadrupole moment Q of +3886 mb (Stone, IAEA, INDC(NDS)-0833, 2021).", "The isomer shift is against NpAl₂, from the density at the nucleus by a straight line that is fitted to the measured shifts of 6 sites. So few sites, of which only one is in a metal, make the known error itself unsure. The one of Np(VI) was missed by 16 mm/s when it was left out of the fit. We haven't compared this nucleus's calculated couplings with measured ones.", "Spin–orbit coupling is left out, which can move the gradients at and beside Np. In our tests it moved some heavy elements' by next to nothing, and Bi's in Bi₂Se₃ by over half.", "The gradients are those of the magnetic state, whose order, uneven filling of the orbitals or slight distortion can give a site a gradient or an asymmetry that the structure's symmetry forbids.", "The line was fitted to shifts from −57 to +35 mm/s, so one outside that range may be further off.", "The remaining notes are on the crystal's structure and ground state.", "The ground state's moments on neptunium are the spins alone, without the orbital moments that spin–orbit coupling brings. The real moments on neptunium, and their order, may be quite different, or they may vanish.", "With spin–orbit coupling a gap in r²SCAN+U is usually too narrow, so it needn't be nearer the real one than the gap without.", "r²SCAN+U can choose the wrong magnetic order, or give one to a crystal that really has none."], "caution": "The crystal's structure or ground state is in some doubt; see the notes after the results.", "structure": {"cell": {"a": 9.222, "b": 5.399, "c": 15.277, "beta": 114.15}, "sites": [["Rb", "4e", 0.2352, 0.2356, 0.3787], ["Np", "4e", 0.2704, 0.6868, 0.1346], ["S", "4e", 0.0334, 0.24, 0.1012], ["S", "4e", 0.4941, 0.2264, 0.1423], ["O", "4e", 0.0681, 0.0612, 0.674], ["O", "4e", 0.0877, 0.502, 0.6491], ["O", "4e", 0.1227, 0.1946, 0.5425], ["O", "4e", 0.1387, 0.7245, 0.4594], ["O", "4e", 0.3306, 0.71, 0.3093], ["O", "4e", 0.4278, 0.5016, 0.5877], ["O", "4e", 0.4332, 0.2373, 0.7189], ["O", "4e", 0.4468, 0.0544, 0.5788]], "relaxed_in": "r²SCAN+U (U = 1 eV on Np)", "starting_structure": "a measured one from the Crystallography Open Database"}, "values": {"sites": {"Np": {"isomer_shift_mm_per_s": 38, "quadrupole_coupling_mm_per_s": null}}}, "ground_state": {"method": "r²SCAN+U", "program": "dft", "energy_above_hull_meV_per_atom": 0, "magnetic_order": "ferromagnetic", "kind_of_order_is_decided_in_this_method": false}, "notes_on_the_results": {"notes": ["At Np the calculation gives a quadrupole coupling eQVzz of −54.91 mm/s, from Vzz = −28.1 at 51° to its shortest bond (to O) and η = 0.22, with Vzz in 10²¹ V/m².", "No quadrupole coupling is given as a value, since the f shell may be partly filled, and this calculation can't be relied on for which of its orbitals are filled.", "No hyperfine field is given, since at Np it usually comes mostly from the 5f electrons' orbital moment, which needs spin–orbit coupling.", "The remaining notes are on the crystal's structure and ground state.", "The magnetic order is undecided, since the lowest states are too close to rank with confidence.", "The electrons with a U may settle in several states, and this is the lowest that a search found in this cell.", "The ground state's band edges weren't searched for again with spin–orbit coupling, so its gap with that may be too wide."]}, "run_times": {"this_property": ["r²SCAN single point, 2 runs (48 atoms, spin-polarised): 61 s (18 k-points) and 94 s (60 k-points) on 16 vCPUs (AMD EPYC).", "r²SCAN single point with electric field gradients (48 atoms, 60 k-points, spin-polarised, 800 eV cutoff): 4.6 min on 16 vCPUs (AMD EPYC).", "Together these used 1.9 vCPU-hours."]}}